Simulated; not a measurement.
{"formula": "MgGaF5", "space_group": "Immm", "property": "band gap under pressure", "method": {"name": "r²SCAN, from cells of slightly less and more volume with the shape and atoms relaxed, at 0 K", "program": "dft", "known_error": "In our tests of r²SCAN on nine mostly stiff crystals without moments, the gap's dE/d ln V was on average 1.0 eV from the measured one and its dE/dP 7 meV per GPa, though a soft crystal's error per GPa can be many times that."}, "notes": ["The remaining notes are on the crystal's structure and ground state.", "The gap of a halide in r²SCAN is typically 25 to 35% too narrow, by our tests."], "structure": {"cell": {"a": 3.668, "b": 6.238, "c": 7.507}, "sites": [["Mg", "2a", 0, 0, 0], ["Ga", "2c", 0.5, 0.5, 0], ["F", "2d", 0.5, 0, 0.5], ["F", "4h", 0, 0.3044, 0.5], ["F", "4i", 0, 0, 0.251]], "relaxed_in": "r²SCAN", "starting_structure": "a calculated one from the Alexandria database"}, "values": {"gap_slope_with_pressure_meV_per_GPa": 69.4, "gap_slope_with_log_volume_eV": -7.03, "least_direct_gap_slope_with_log_volume_eV": -7.03, "hydrostatic_bulk_modulus_GPa": 101}, "ground_state": {"method": "r²SCAN", "program": "dft", "energy_above_hull_meV_per_atom": 73, "band_gap_eV": 6.59, "magnetic_order": "none"}, "notes_on_the_results": {"notes": ["With 2% less and more volume (steps of 0.02 in ln V), and the shape and atoms relaxed, the pressure changes by +2.12 and −1.93 GPa, which is a bulk modulus of 101 GPa. Each 1% of volume changes a by 0.28%, b by 0.48% and c by 0.24%.", "The r²SCAN gap changes by +142 meV when squeezed and by −139 meV when stretched, so dE/d ln V is −7.03 eV and dE/dP is 69.4 meV per GPa.", "The gap stays direct, so the least direct gap has nearly the same slope.", "The remaining notes are on the crystal's structure and ground state.", "Another structure of this formula, one built by analogy with a form of BaGaF₅, in space group P2_12_12_1, lies 36 meV per atom below the crystal."]}, "run_times": {"this_property": ["r²SCAN relaxation in a fixed cell, 6 runs (7 atoms, 500 k-points): from 5 s (1 step) to 11 s (4 steps) on 16 vCPUs (Intel Xeon), summing to 46 s.", "r²SCAN single point with band energies, 3 runs (7 atoms, bands at 51 k-points): from 7 s (96 k-points) to 8 s (144 k-points) on 4 vCPUs (Intel Xeon), summing to 22 s.", "Together these used 14 vCPU-minutes."]}}